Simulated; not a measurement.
{"formula": "SrAg5Ga2", "space_group": "Immm", "property": "optical response and colour of a metal", "method": {"name": "r²SCAN", "program": "dft", "known_error": "In our tests on 21 metals, its reflectance near 633 nm missed the measured one by 4 percentage points in the median, but by 19 to 28 in copper, TiN and AuAl₂, and in an earlier test by 38 in VN."}, "notes": ["The spectrum is that of independent particles, without local fields or spin–orbit coupling. The free electrons' damping isn't calculated, but taken as 0.1 eV. The transitions between bands are smeared by 0.1 eV, and their lifetimes, which would smooth peaks and dips, are left out.", "A reflectance is a flat surface's at normal incidence, and the colour is that of its mirror reflection in daylight. They and ε are means over polarisations. The film is free-standing and has that mean ε, and the sunlight is AM1.5G. The sphere is far smaller than the wavelength, and a value for a range is a mean over photon energy.", "r²SCAN puts the filled d bands of Ag too high, so any transitions from them begin too low, in a true metal by some tenths of an eV.", "The lowest plasmon is taken as the first energy at which ε₁ rises through zero with an ε₂ under 2, or under 5 if that zero is sharp. The strongest peak of energy loss can lie far higher. Over 8 eV ε₁ often grazes zero, so the plasmon can be many eV wide, and another zero could have counted. Its energy hasn't been tested against measurement."], "values": {"unscreened_plasma_energy_of_free_electrons_eV": 5.51, "least_unscreened_plasma_energy_over_polarisations_eV": 4.56, "polarisation_of_plasmon_and_onset": "along a", "lowest_plasmon_eV": 8.11, "interband_onset_eV": null, "reflectance_percent": {"450 nm": 64, "550 nm": 77, "633 nm": 77, "650 nm": 77}, "permittivity_at_633_nm": {"ε1": -15, "ε2": 13}, "interband_ε2": {"0.5 eV": 76, "0.75 eV": 40, "1 eV": 34, "1.25 eV": 30, "1.5 eV": 20, "2 eV": 12, "3 eV": 4.5, "5 eV": 5.2}, "plasmonic_quality_−ε1/ε2_at_633_nm": 1.2, "colour_CIELAB": {"L*": 90, "a*": -2, "b*": 10, "C*": 10}, "sunlight_absorbed_by_an_opaque_piece_percent": 26, "daylight_through_a_10_nm_film_percent": 37, "width_of_hyperbolic_range_eV": 0.0, "absorption_of_a_small_sphere_in_water_um2_per_um3": {"400 to 700 nm": 31, "700 to 1350 nm": 3.6}, "mean_interband_ε2_from_800_to_2500_nm": 37}, "structure": {"cell": {"a": 4.171, "b": 7.59, "c": 10.314}, "sites": [["Sr", "2a", 0, 0, 0], ["Ag", "2d", 0.5, 0, 0.5], ["Ag", "8l", 0, 0.1867, 0.3545], ["Ga", "4j", 0.5, 0, 0.245]], "relaxed_in": "r²SCAN", "starting_structure": "a calculated one from the Alexandria database"}, "ground_state": {"method": "r²SCAN", "program": "dft", "energy_above_hull_meV_per_atom": 71, "magnetic_order": "none"}, "notes_on_the_results": {"notes": ["The free electrons' plasma energy is 5.51 eV (6.0 along a, 5.9 along b and 4.6 along c). The plasmon is given for light polarised along a, where the crystal conducts best. That polarisation's ε₁ first rises through zero at 4.09 eV, but with an ε₂ of 4.0 that is too damped to count as a plasmon. With such a loss a zero counts only if its width is under a fifth of its energy, and this one's width is 2.96 eV. The lowest zero that is sharp, or has little loss, is the plasmon at 8.11 eV. By axis, the lowest plasmons are: none under 8 eV (a zero at 4.09 eV is too damped) along a, 7.76 eV (a zero at 4.12 eV is too damped) along b and none under 8 eV (a zero at 3.84 eV is too damped) along c.", "Up to 8 eV, the mean ε₂ of the transitions between bands has a local peak of 5.5 at 4.6 eV. For light polarised along a, the ε₂ of the transitions between bands is already over 1 at 0.3 eV, the lowest energy that is looked at, so no onset is given. A clear window, in which it stays under 1 just above the plasmon, is looked for only where the plasmon lies under 5 eV.", "At 633 nm, by axis, ε is −17 + 10i along a, −17 + 7.0i along b and −12 + 22i along c. Depending on the polarisation, it reflects 79% along a, 85% along b and 67% along c, a contrast of 17 points by the unrounded values.", "Between 0.5 and 5 eV, a small sphere of it in water absorbs with its most prominent peak at 3.64 eV, where its cross-section for each volume is 85 μm² per μm³ and ε is −2.6 + 3.9i for the polarisation that absorbs most. The sphere's plasmon needs ε₁ near −3.5 and a small ε₂.", "From 3.85 eV to 4.11 eV, ε₁ is negative for one polarisation and positive for another, and that is the widest of several such stretches. But to count as hyperbolic it has to be larger in size than ε₂ in both, and no such range is 0.05 eV wide. Within that stretch it comes nearest at 3.96 eV, where ε is −0.53 + 3.6i along a, −0.61 + 3.5i along b and 0.74 + 4.5i along c."]}, "run_times": {"this_property": ["r²SCAN single point with independent-particle optics (8 atoms, 432 k-points, 216-point k-mesh for the optics, 121 bands, k·p interpolation between the k-points): 68 s on 4 vCPUs (AMD EPYC)."]}}